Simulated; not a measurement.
{"formula": "Ca2NAt", "space_group": "P6_3/mmc", "property": "spin–orbit splittings at the band edges", "method": {"name": "r²SCAN with spin–orbit coupling", "program": "dft", "known_error": "In our tests on 11 semiconductors with no atom heavier than tellurium, r²SCAN's split-off energies were typically 5% under the measured ones (in Carrier and Wei, arXiv:cond-mat/0403409), while its gaps are usually too narrow, and its spin splittings have had only one test against measurement (Sakano et al., arXiv:1205.3005)."}, "notes": ["The bands, and so the gap, were made self-consistent with spin–orbit coupling, with no atom moved.", "The crystal has an inversion, which with time reversal keeps every level twofold, so no band's spins are split.", "The remaining notes are on the crystal's structure and ground state.", "Nearly all the compounds of At from which the hull is built are copies of like elements' compounds, so a missing competing phase is likelier than usual.", "Spin–orbit coupling, left out unless a result names it, is strong in At. In our r²SCAN tests it raised four astatides' formation energies by 0.2 eV per At atom, lowered KAtF₄'s by as much, and narrowed the astatides' gaps by up to 0.9 eV.", "The gap in r²SCAN is typically 20 to 30% too narrow, by our tests.", "With spin–orbit coupling a gap in r²SCAN is usually too narrow, so it needn't be nearer the real one than the gap without."], "values": {"r²SCAN_gap_without_the_coupling_eV": 2.33, "r²SCAN_gap_with_the_coupling_eV": 1.43, "valence_top_at": "Γ", "conduction_bottom_at": "Γ", "valence_spin_splitting_meV": 0, "valence_spin_splitting_coefficient_α_eV_Å": 0, "conduction_spin_splitting_meV": 0, "conduction_spin_splitting_coefficient_α_eV_Å": 0}, "structure": {"cell": {"a": 3.852, "c": 14.843}, "sites": [["Ca", "4f", "1/3", "2/3", 0.5797], ["N", "2a", 0, 0, 0], ["At", "2c", "1/3", "2/3", 0.25]], "relaxed_in": "r²SCAN", "starting_structure": "a guess, made by putting other elements into another crystal's structure, with its cell estimated from like compounds, by learned potentials and a fit to DFT's volumes"}, "ground_state": {"method": "r²SCAN", "program": "dft", "energy_above_hull_meV_per_atom": 0, "magnetic_order": "none"}, "notes_on_the_results": {"notes": ["Without the coupling, neither edge is a threefold level that lies clear of the other bands, so no split-off energy is given.", "The remaining notes are on the crystal's structure and ground state.", "An estimate puts this formula's other structure higher. It rests on a stored DFT result in the DFT code's r²SCAN."]}, "run_times": {"this_property": ["r²SCAN+SOC single point with band energies (8 atoms, 72 k-points, with a search for the band edges over many further k-points): 86 s on 16 vCPUs (Intel Xeon)."]}}